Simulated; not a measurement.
{"formula": "Cd3MnSe4", "space_group": "P-43m", "property": "effective masses", "method": {"name": "r²SCAN+rVV10 without spin–orbit coupling or phonons, as the bare bands' conductivity masses, averaged over each edge's carriers at 300 K", "program": "The DFT code and BoltzTraP2 26.3.1", "known_error": "We have no test on magnets, whose masses depend strongly on the functional."}, "notes": ["The distance to the next band is the least at one k-point, among the states within 0.1 eV of the edge.", "The masses are averaged over magnetic domains.", "Spin–orbit coupling splits a degenerate valence top, and in our tests on nine cubic crystals made the holes' density-of-states mass 1.8 times lighter.", "The moments are held in their order, which a real crystal may have lost at 300 K. Another order, even of nearly the same energy, can halve or double a heavy mass.", "The remaining notes are on the crystal's structure and ground state.", "Without a U, the gap in r²SCAN+rVV10 of a compound with moments on an open d shell can be several times too narrow.", "r²SCAN+rVV10 can choose the wrong magnetic order, or give one to a crystal that really has none."], "values": {"electron_mass_mₑ": 0.16, "electron_density_of_states_mass_mₑ": 0.15, "effective_density_of_conduction_states_at_300_K_per_cm3": 1.5e+18, "distance_to_the_next_conduction_band_of_its_spin_eV": 1.06, "hole_mass_mₑ": 1.0, "hole_density_of_states_mass_mₑ": 2.9, "effective_density_of_valence_states_at_300_K_per_cm3": 1.3e+20, "distance_to_the_next_valence_band_of_its_spin_eV": 0.0}, "structure": {"cell": {"a": 6.036}, "sites": [["Cd", "3c", 0, 0.5, 0.5], ["Mn", "1a", 0, 0, 0], ["Se", "4e", 0.2424, 0.2424, 0.2424]], "relaxed_in": "r²SCAN+rVV10", "starting_structure": "a calculated one, made by putting other elements into a structure from the Materials Project or the Crystallography Open Database and relaxing it with the learned potential PET-OMat"}, "ground_state": {"method": "r²SCAN+rVV10", "program": "dft", "energy_above_hull_meV_per_atom": 12, "magnetic_order": "antiferromagnetic"}, "notes_on_the_results": {"notes": ["Two bands of one spin meet at the valence top, to within 5 meV.", "The magnetic cell is twice as large as the crystal's primitive cell. That folds the bands, so the next band can be the same one, brought from another wavevector."]}, "run_times": {"this_property": ["r²SCAN+rVV10 single point with band energies, 7 runs (16 atoms, 128 k-points, spin-polarised): from 32 s (bands at 1 k-point) to 4.6 min (bands at 320 k-points) on 16 vCPUs, summing to 12 min.", "BoltzTraP2, band interpolation and Boltzmann transport (16 atoms, 8 bands, 608 irreducible k-points): 12 s on 4 vCPUs (AMD EPYC).", "Together these used 3.3 vCPU-hours."]}}